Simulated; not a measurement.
{"formula": "Rb2HoBiS4", "space_group": "P2/m", "property": "effective masses", "method": {"name": "r²SCAN+rVV10 without spin–orbit coupling or phonons, as the bare bands' conductivity masses, averaged over each edge's carriers at 300 K", "program": "Our DFT code and BoltzTraP2 26.3.1", "known_error": "Without spin–orbit coupling, masses in compounds of Tl, Pb, Bi, Po or At can be far off, and in our tests on two lead chalcogenides were about four times the measured ones or more."}, "notes": ["A carrier's mass is the harmonic mean over directions.", "The distance to the next band is the least at one k-point, among the states within 0.1 eV of the edge.", "Spin–orbit coupling on its heavy atoms can change the masses markedly.", "Real 4f levels, which are left out, can lie within the gap, and then take the place of a band edge.", "Coordinates of k are in the reciprocal axes of the conventional cell.", "The remaining notes are on the crystal's structure and ground state.", "Ho is calculated as trivalent, with its 4f electrons held in the core, so their moment and levels are left out. Its PAW file is pslibrary's, regenerated with an added f projector that was set by agreement with VASP.", "Without spin–orbit coupling, the gap in r²SCAN+rVV10 of a compound of Pb, Bi or Po can be far wider than the real one, as it is in PbTe and Bi₂Te₃."], "values": {"electron_mass_mₑ": 0.45, "electron_masses_by_direction_mₑ": {"along b": 0.23, "at 8° from a": 0.55, "at 8° from the normal to the ab plane": 2.0}, "electron_density_of_states_mass_mₑ": 0.58, "effective_density_of_conduction_states_at_300_K_per_cm3": 1.1e+19, "conduction_bottom_at": "zone-boundary point k = (0, 0, 0.5)", "distance_to_the_next_conduction_band_eV": 0.44, "hole_mass_mₑ": 0.8, "hole_masses_by_direction_mₑ": {"along a": 0.33, "along b": 2.1, "normal to the ab plane": 3.6}, "hole_density_of_states_mass_mₑ": 1.4, "effective_density_of_valence_states_at_300_K_per_cm3": 4.3e+19, "valence_top_at": "zone-boundary point k = (0, 0.5, 0.5)", "distance_to_the_next_valence_band_eV": 0.55}, "structure": {"cell": {"a": 7.101, "b": 4.068, "c": 7.954, "beta": 107}, "sites": [["Rb", "1a", 0, 0, 0], ["Rb", "1e", 0.5, 0.5, 0], ["Ho", "1f", 0, 0.5, 0.5], ["Bi", "1g", 0.5, 0, 0.5], ["S", "2m", 0.2234, 0, 0.6947], ["S", "2n", 0.2577, 0.5, 0.3005]], "relaxed_in": "r²SCAN+rVV10", "starting_structure": "a calculated one from the Alexandria database"}, "ground_state": {"method": "r²SCAN+rVV10", "program": "our DFT code", "energy_above_hull_meV_per_atom": 0, "magnetic_order_without_4f_moments": "none"}, "run_times": {"this_property": ["Our DFT code, r²SCAN+rVV10 single point with band energies, 5 runs (8 atoms, 48 k-points): from 6 s (bands at 74 k-points) to 10 s (bands at 320 k-points) on 16 vCPUs (Intel Xeon), summing to 39 s.", "BoltzTraP2, band interpolation and Boltzmann transport (8 atoms, 3 bands, 592 irreducible k-points): 7 s on 4 vCPUs (AMD EPYC).", "Together these used 11 vCPU-minutes."]}}